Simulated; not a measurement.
{"formula": "Ca2InVO6", "space_group": "P2_1/c", "property": "dielectric response", "method": {"name": "r²SCAN perturbation theory, at 0 K", "program": "dft", "known_error": "In our tests against measurements, in r²SCAN, electronic permittivities over 5, in transition metals' compounds, were typically 16% too high (12 crystals), and static ones over 40 were from 6 to 130% too high, the largest worst (8, mostly measured at room temperature)."}, "notes": ["The indices and the reflectance, at normal incidence, hold well below the gap and above the vibrations, and the polarisability is by Clausius and Mossotti's relation. A single permittivity is a mean over directions, and the single index and the reflectance follow from the mean electronic permittivity. The principal indices are listed lowest first, and the birefringence is their spread.", "Tensors have x along a and y in the plane of a and b, and a Born tensor is that of the atom at its site's listed position, with a row for each direction of the field. An element's sites are numbered in the structure's order.", "The listed frequencies are harmonic, at Γ and transverse, with each degenerate set given once. Stability away from Γ wasn't calculated.", "The remaining notes are on the crystal's structure and ground state.", "In our tests on thirteen oxides of pentavalent V, the gap in r²SCAN was from 13% narrower than the measured one to 30% wider, and more often wider."], "caution": "Some of these results are doubtful; see the notes after them.", "values": {"static_permittivity": 50.4, "electronic_permittivity": 5.58, "ionic_permittivity": 44.8, "refractive_index": 2.36, "principal_refractive_indices": [2.333, 2.369, 2.384], "birefringence": 0.051, "reflectance_below_the_gap": 0.164, "electronic_polarisability_Å3_per_formula_unit": 16.9, "static_permittivity_tensor": [[42.0, 0, -1.7], [0, 53.7, 0], [-1.7, 0, 55.5]], "electronic_permittivity_tensor": [[5.5, 0, 0.08], [0, 5.68, 0], [0.08, 0, 5.56]], "born_charges_e": [{"site": "Ca", "mean": 2.45, "tensor": [[2.49, 0.14, 0.15], [0.22, 2.46, 0.12], [-0.07, 0.26, 2.4]]}, {"site": "In", "mean": 4.37, "tensor": [[4.26, 0.47, -0.66], [-0.44, 4.49, -0.01], [0.61, 0.19, 4.36]]}, {"site": "V", "mean": 7.42, "tensor": [[7.35, 0.54, 0.63], [-0.21, 7.53, -0.05], [-0.38, -0.21, 7.39]]}, {"site": "O1", "mean": -2.77, "tensor": [[-3.54, 1.25, -0.34], [1.32, -2.87, 0.27], [-0.37, 0.17, -1.88]]}, {"site": "O2", "mean": -2.8, "tensor": [[-2.68, -1.31, -0.35], [-1.27, -3.79, -0.54], [-0.33, -0.47, -1.92]]}, {"site": "O3", "mean": -2.78, "tensor": [[-2.07, -0.04, 0.55], [0.15, -1.81, 0.24], [0.66, 0.29, -4.47]]}], "infrared_active_frequencies_cm-1": [98, 108, 116, 118, 129, 155, 160, 165, 182, 192, 202, 206, 222, 265, 282, 292, 303, 313, 316, 329, 335, 355, 362, 381, 434, 451, 497, 516, 531, 547, 550, 553, 565], "permittivity_that_each_adds": [2.52, 6.66, 0.07, 0.14, 0.66, 1.68, 4.82, 6.35, 4.9, 3.81, 0.01, 2.59, 0.55, 1.62, 0.27, 0.01, 1.19, 0.5, 0.88, 1.5, 1.45, 0.01, 1.26, 0.06, 0.1, 0.03, 0.02, 0.0, 0.31, 0.05, 0.47, 0.05, 0.31], "other_optical_frequencies_cm-1": [161, 164, 167, 197, 201, 220, 225, 250, 258, 265, 312, 320, 388, 400, 432, 441, 441, 471, 472, 492, 494, 670, 741, 761], "highest_polar_longitudinal_frequency_cm-1": 729}, "structure": {"cell": {"a": 5.404, "b": 5.593, "c": 9.45, "beta": 125.08}, "sites": [["Ca", "4e", 0.2346, 0.0553, 0.7485], ["In", "2a", 0, 0, 0], ["V", "2d", 0.5, 0, 0.5], ["O", "4e", 0.172, 0.1861, 0.4534], ["O", "4e", 0.2641, 0.7207, 0.446], ["O", "4e", 0.3634, 0.0323, 0.2677]], "relaxed_in": "r²SCAN", "starting_structure": "a guess, made by putting other elements into a known structure and scaling its cell"}, "ground_state": {"method": "r²SCAN", "program": "dft", "energy_above_hull_meV_per_atom": 89, "magnetic_order": "none"}, "notes_on_the_results": {"notes": ["The k-mesh may be coarse for the vibrations. It wasn't refined further, since a small error in their forces would change the static permittivity by under 4%.", "Of the 44.8 that the ions add to the mean permittivity, 6.66 comes from the vibration at 108 cm⁻¹ (kinetic energy 36% Ca, 32% O and 30% In), 6.35 from that at 165 cm⁻¹ (59% O, 23% In and 12% Ca) and 4.90 from that at 182 cm⁻¹ (45% In, 31% O and 16% Ca). The lowest vibration that adds 0.1 or more is at 98 cm⁻¹ (44% In, 21% O, 20% Ca and 15% V), and adds 2.52. The polar vibrations' mean frequency, weighted by what each adds and taken over inverse squares, is 158 cm⁻¹.", "The lowest optical vibration's kinetic energy is 44% In, 21% O, 20% Ca and 15% V, and the highest one's 100% O.", "The structure's symmetry forbids piezoelectricity."]}, "run_times": {"this_property": ["r²SCAN DFPT Γ-point phonons, permittivity and Born charges with their ground state (20 atoms, 72 k-points, further k-points of its own for the field's response): 2.5 min on 16 vCPUs (Intel Xeon)."]}}